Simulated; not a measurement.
{"material": "amorphous InGaZnO₄", "defect": "C in place of Zn", "method": "These results are calculated by density functional theory, in the hybrid HSE06 unless a key names another functional. The film is modelled by 6 periodic cells, with no surface, which were chosen from 8 for a low energy and a wide gap. First the learned potential PET-MAD-S 1.6 quenched them from the melt at about 60 K/ps, with springs to keep hot anions from pairing. r²SCAN then aged each by keeping whichever of over 100 local disturbances lowered it, and r²SCAN+rVV10 relaxed it to zero stress. Plain r²SCAN then relaxed its atoms once more. Each site is a random Zn atom of a cell. The film only relaxes about the defect, and isn't melted or annealed with it, so an impurity that was there during growth may be bonded otherwise. Our plane-wave PAW DFT code relaxed each charge at fixed volume and spin, first in r²SCAN (500 eV) from distorted starts and from the neighbouring charges' structures, and then in HSE06 (450 eV) from the best of those, at the k-point (¼, ¼, ¼), with Γ too for the band edges. Spin–orbit coupling and zero-point motion are left out. Charged cells have Kumagai and Oba's correction, and vertical levels that of Gake et al., both in our own code, with the film's dielectric constants from perturbation theory in r²SCAN, at Γ in one to three of its cells.", "known_error": "In our tests, mostly on vacancies, H and main-group guests in oxides and nitrides, a site's thermodynamic level in HSE06 moved by 0.05 eV in VASP at the same structures (root mean square), by 0.2 in a cell four times as large, and by 0.2 with 60% more starts, which moved a mean of six sites by 0.1. Most hardly moved, and a few by 1 eV or more. Those starts moved HSE06's vertical levels by 0.4 eV, and formation energies in both HSE06 and r²SCAN by 0.2, apart from two sites in Si₃N₄. Where we compared them, HSE06's gaps of such cells lay from about 1.5 eV under measured ones (SiO₂ and AlN) to about 1 over (Nb₂O₅), so whether a level near an edge is in a real film's gap isn't settled.", "check_against_measurements": "In HSE06, eleven vertical levels in amorphous oxides were 0.9 eV from measured absorption, photoemission and detrapping energies (root mean square), which misses our bar of 0.6, though an absorption also has the attraction that these leave out. The error in a change was 1.2 eV, against 2.1 for predicting none. HSE06's thermodynamic levels in two silicate glasses failed against redox potentials in melts: under 80% of pairs were in order, and changes were worse than predicting none. A melt compensates each charge and these cells don't, and the errors follow the defect's charge, by about 1 eV for each unit.", "definitions": "A level is the Fermi level at which two relaxed charges are equal in energy, whatever barrier lies between them. A vertical level keeps the atoms of its first charge, and has no attraction between electron and hole. Each method's edges are its own highest filled and lowest empty levels of the same cell with nothing added. They can be tail states, and they and the film's own traps can lie on the miscoordinated atoms that a fast quench leaves. U is the level at which a charge gains an electron less that at which it loses one. It is given only at sites where every carrier is on or beside the defect, and the spin on the C changes in both steps with no bond between anions made or broken, so its mean needn't be the difference of the mean levels. A carrier counts as spread if under about half of it lies in a sphere of 15 atoms' volume. So small a cell can't hold a shallow, hydrogen-like state. A state with no unpaired electron is spin-restricted. Each method has its own state of each charge, which is the lowest that it found, except that one with a spread carrier has to be 0.7 eV lower to count, and one with a carrier trapped elsewhere 0.5 eV. Charges that weren't tried can be lower, as the film itself can trap further carriers. A bond is any contact within 0.45 Å of the covalent radii's sum that no third atom bridges at over 80°. Formation energies have the Fermi level at the method's own valence edge, and exchange atoms with graphite and hcp Zn. They leave out what the glass itself gained, where undoing the defect shows a gain. If the C held all the change, its formal valence would be the charge plus 2. An atom's spin or share is that in its Voronoi cell.", "charges_tried": ["+2", "+1", "0", "−1"], "site": "2 of 6", "place_angstrom": [3.38, 3.04, 2.48], "bonds_of_the_Zn_that_was_there_in_r2scan": "O at 2.02, O at 2.07, O at 2.07, O at 2.07, O at 2.09 Å", "the_host_cells_atoms_by_number_of_bonds_in_r2scan": {"Ga": {"4": 6, "5": 8, "6": 1}, "In": {"5": 10, "6": 5}, "O": {"3": 24, "4": 36}, "Zn": {"4": 9, "5": 6}}, "structure_before_relaxing_made_from_the_r2scan_host": {"lattice_angstrom": [[10.762, 0.066, 0.097], [0.063, 10.805, 0.177], [0.095, 0.18, 10.939]], "positions_angstrom": {"Ga1": [2.59, 1.94, 9.95], "Ga2": [9.46, 5.18, 1.3], "Ga3": [8.39, 5.13, 3.94], "Ga4": [1.26, 4.55, 8.1], "Ga5": [6.29, 9.72, 11.12], "Ga6": [4.01, 0.73, 1.12], "Ga7": [6.74, 2.55, 2.58], "Ga8": [10.68, 6.8, 5.81], "Ga9": [8.2, 8.57, 4.91], "Ga10": [0.87, 7.82, 10.65], "Ga11": [3.27, 10.95, 4.59], "Ga12": [10.82, 9.31, 8.26], "Ga13": [5.03, 8.96, 6.16], "Ga14": [10.84, 10.17, 5.41], "Ga15": [7.65, 3.0, 7.92], "In16": [9.28, 6.02, 9.02], "In17": [0.11, 2.49, 3.29], "In18": [4.53, 4.32, 8.61], "In19": [1.58, 4.73, 0.12], "In20": [3.79, 6.86, 1.08], "In21": [5.02, 1.25, 7.4], "In22": [2.47, 7.81, 7.76], "In23": [6.45, 4.66, 0.59], "In24": [7.12, 6.26, 6.6], "In25": [5.58, 7.35, 9.18], "In26": [9.94, 1.98, 0.24], "In27": [10.5, 1.49, 8.12], "In28": [7.66, 9.73, 8.04], "In29": [9.11, 10.71, 2.88], "In30": [1.54, -0.77, 1.87], "O31": [0.79, 1.58, 9.8], "O32": [6.65, 2.2, 6.33], "O33": [8.01, 4.81, 7.81], "O34": [10.56, 5.55, 7.14], "O35": [3.7, 5.92, 4.23], "O36": [1.93, 3.27, 3.97], "O37": [2.5, 5.78, 7.56], "O38": [8.74, 2.41, 9.47], "O39": [5.19, 3.3, 3.35], "O40": [0.21, 6.23, 1.0], "O41": [3.24, 0.99, 2.78], "O42": [0.17, 4.73, 9.59], "O43": [0.91, 6.65, 4.17], "O44": [9.47, 10.35, 9.03], "O45": [1.7, 10.01, 4.28], "O46": [2.45, 6.85, 10.43], "O47": [6.78, 5.02, 4.88], "O48": [5.78, 6.3, 1.88], "O49": [5.98, 2.78, 8.81], "O50": [10.55, 3.63, 1.44], "O51": [3.52, 1.16, 5.84], "O52": [9.92, 0.97, 4.46], "O53": [4.34, 8.73, 8.19], "O54": [4.11, 3.74, 6.53], "O55": [4.89, 8.53, 10.82], "O56": [5.25, 6.01, 7.52], "O57": [10.02, 9.07, 4.0], "O58": [6.51, 7.97, 5.59], "O59": [0.98, 3.03, 7.03], "O60": [4.65, 9.75, 4.46], "O61": [8.87, 6.41, 2.65], "O62": [7.66, 8.47, 0.38], "O63": [3.41, 2.37, 0.53], "O64": [7.3, 1.08, 3.52], "O65": [8.87, 6.82, 5.34], "O66": [8.54, 0.46, 0.73], "O67": [9.07, 2.29, 6.86], "O68": [7.85, 4.05, 2.41], "O69": [2.81, 10.54, 0.41], "O70": [7.53, 7.61, 8.38], "O71": [5.66, 10.69, 1.51], "O72": [9.84, 4.11, 4.41], "O73": [6.04, 10.35, 6.89], "O74": [6.3, 2.59, 0.79], "O75": [10.92, 0.94, 1.97], "O76": [0.5, 8.24, 6.59], "O77": [1.64, 9.1, 9.21], "O78": [10.29, 7.79, 9.43], "O79": [2.63, 3.78, 9.35], "O80": [3.59, 0.92, 8.82], "O81": [8.37, 5.52, 10.86], "O82": [0.57, 10.71, 7.01], "O83": [2.87, 4.91, 1.76], "O84": [3.44, 7.96, 5.93], "O85": [5.09, 5.59, 10.27], "O86": [6.61, 10.75, 9.64], "O87": [8.71, 9.92, 6.14], "O88": [10.83, 8.96, 1.07], "O89": [7.55, 9.1, 3.23], "O90": [2.63, 8.15, 2.28], "Zn91": [9.31, 9.74, 10.92], "Zn92": [2.5, 2.79, 5.85], "Zn93": [7.36, 7.53, 2.01], "Zn94": [2.01, 5.19, 3.55], "Zn95": [7.1, 1.61, 10.35], "Zn96": [2.75, 7.88, 4.16], "Zn97": [6.07, 10.35, 3.41], "Zn98": [5.56, 3.35, 5.28], "Zn99": [5.35, 5.39, 3.52], "Zn100": [10.04, 3.86, 6.28], "Zn101": [10.63, 7.55, 2.73], "Zn102": [8.13, 1.13, 5.47], "Zn103": [3.49, 9.87, 9.66], "Zn104": [3.84, 5.79, 6.11], "C105": [3.38, 3.04, 2.48]}}, "gap_in_hse06_ev": 2.61, "gap_in_r2scan_ev": 1.39, "levels": [{"charges": "+2/+1", "above_valence_edge_in_hse06_ev": null, "below_conduction_edge_in_hse06_ev": null, "notes_on_hse06": ["Here there is no value, as a carrier is spread over the cell at charge +1."]}, {"charges": "+1/0", "above_valence_edge_in_hse06_ev": null, "below_conduction_edge_in_hse06_ev": null, "notes_on_hse06": ["Here there is no value, as a carrier is spread over the cell at charge +1."]}, {"charges": "0/−1", "above_valence_edge_in_hse06_ev": null, "below_conduction_edge_in_hse06_ev": null, "notes_on_hse06": ["Here there is no value, as a carrier is spread over the cell at charge −1."]}, {"charges": "+2/0", "above_valence_edge_in_hse06_ev": 3.05, "below_conduction_edge_in_hse06_ev": -0.43, "above_valence_edge_in_r2scan_ev": 2.07, "notes_on_hse06": ["Here it lies above the conduction edge, so charge 0 is at best metastable."]}], "vertical_levels": [{"from_charge": "0", "to_charge": "+1", "above_valence_edge_in_hse06_ev": 0.03, "below_conduction_edge_in_hse06_ev": 2.59}], "states_in_hse06": [{"charge": "+2", "unpaired_electrons": 0, "lowest_of_the_charges_tried_at_fermi_levels": "throughout the gap", "formation_energy_in_r2scan_ev": -0.59, "correction_included_in_hse06_ev": 0.16, "bonds_of_the_added_C": "O at 1.25, O at 1.28, O at 1.32 Å", "unpaired_electrons_tried_in_either_method": [0], "starts": {"HSE06": 1, "r²SCAN": 8}, "largest_force_ev_per_angstrom": 0.016, "relaxed_positions_of_atoms_that_moved_over_0.15_angstrom": {"Ga2": [9.61, 5.27, 1.26], "Ga3": [8.31, 4.9, 3.85], "Ga5": [6.18, 9.87, 11.11], "Ga6": [4.15, 1.4, 1.13], "Ga7": [7.06, 2.15, 2.16], "Ga11": [3.16, 10.54, 4.98], "In18": [4.7, 4.27, 8.74], "In19": [1.89, 4.64, 0.18], "In20": [3.77, 7.06, 1.14], "In21": [5.17, 1.12, 7.51], "In23": [6.34, 4.78, 0.91], "In26": [9.95, 2.13, 0.19], "In30": [1.56, -0.67, 1.73], "O33": [7.91, 4.82, 7.95], "O34": [10.45, 5.46, 7.22], "O35": [3.78, 6.21, 4.52], "O36": [2.14, 3.11, 3.77], "O37": [2.28, 5.92, 7.32], "O39": [4.34, 3.3, 3.75], "O40": [0.33, 6.28, 1.08], "O41": [3.42, 1.46, 2.95], "O42": [0.27, 4.77, 9.73], "O43": [0.99, 6.51, 4.28], "O45": [1.58, 10.42, 4.12], "O48": [5.78, 6.55, 2.06], "O51": [3.66, 1.03, 5.91], "O53": [4.44, 8.65, 8.04], "O54": [4.15, 3.6, 6.71], "O55": [4.81, 8.66, 10.75], "O58": [6.37, 7.79, 5.39], "O62": [7.6, 8.7, 0.45], "O63": [2.89, 2.66, 0.54], "O66": [8.24, 1.17, 1.05], "O68": [7.59, 3.89, 2.41], "O69": [2.98, 10.89, 0.51], "O71": [5.57, 10.87, 1.48], "O73": [6.15, 10.3, 6.8], "O74": [5.76, 2.62, 0.91], "O75": [10.81, 0.9, 1.84], "O79": [2.7, 3.83, 9.18], "O83": [3.03, 5.24, 1.8], "O84": [3.11, 8.77, 5.88], "O90": [2.51, 8.26, 2.35], "Zn91": [9.4, 9.27, 10.7], "Zn92": [2.61, 2.35, 6.65], "Zn94": [2.35, 5.21, 3.55], "Zn96": [2.63, 7.84, 4.24], "Zn99": [5.6, 6.46, 4.0], "Zn101": [10.85, 7.51, 2.8], "Zn104": [3.8, 5.46, 6.25], "C105": [3.33, 2.62, 3.49]}}, {"charge": "+1", "unpaired_electrons": 1, "carriers": "some spread over the cell", "bonds_of_the_added_C": "O at 1.25, O at 1.28, O at 1.32 Å", "atoms_with_most_spin": [{"atom": "In29", "spin": 0.03, "from_the_added_atom_angstrom": 5.9, "bonds": "O at 2.19, O at 2.19, O at 2.20, O at 2.21, O at 2.23, O at 2.42 Å"}], "unpaired_electrons_tried_in_either_method": [1], "starts": {"HSE06": 2, "r²SCAN": 20}, "largest_force_ev_per_angstrom": 0.023, "relaxed_positions_of_atoms_that_moved_over_0.15_angstrom": {"Ga2": [9.6, 5.28, 1.26], "Ga3": [8.32, 4.91, 3.85], "Ga5": [6.17, 9.87, 11.1], "Ga6": [4.16, 1.42, 1.13], "Ga7": [7.07, 2.17, 2.17], "Ga11": [3.16, 10.55, 4.97], "In18": [4.69, 4.28, 8.75], "In19": [1.88, 4.64, 0.19], "In20": [3.76, 7.06, 1.13], "In21": [5.19, 1.11, 7.51], "In23": [6.34, 4.79, 0.91], "In26": [9.95, 2.16, 0.18], "In30": [1.57, -0.66, 1.7], "O33": [7.9, 4.82, 7.94], "O34": [10.44, 5.45, 7.21], "O35": [3.78, 6.2, 4.52], "O36": [2.16, 3.11, 3.77], "O37": [2.27, 5.91, 7.31], "O39": [4.37, 3.3, 3.73], "O40": [0.32, 6.3, 1.07], "O41": [3.43, 1.46, 2.95], "O42": [0.26, 4.78, 9.72], "O43": [0.99, 6.51, 4.27], "O45": [1.58, 10.44, 4.11], "O48": [5.78, 6.56, 2.05], "O51": [3.68, 1.03, 5.89], "O53": [4.44, 8.66, 8.03], "O54": [4.15, 3.59, 6.72], "O55": [4.8, 8.67, 10.74], "O58": [6.37, 7.79, 5.39], "O62": [7.59, 8.71, 0.43], "O63": [2.89, 2.67, 0.54], "O66": [8.24, 1.19, 1.05], "O68": [7.6, 3.9, 2.41], "O69": [2.99, 10.92, 0.47], "O71": [5.57, 10.87, 1.47], "O73": [6.16, 10.3, 6.79], "O74": [5.76, 2.63, 0.92], "O75": [10.82, 0.92, 1.82], "O79": [2.69, 3.84, 9.19], "O80": [3.45, 1.02, 8.67], "O83": [3.02, 5.25, 1.79], "O84": [3.1, 8.77, 5.87], "O88": [10.9, 9.02, 0.94], "O90": [2.51, 8.27, 2.35], "Zn91": [9.4, 9.3, 10.7], "Zn92": [2.62, 2.29, 6.74], "Zn94": [2.35, 5.21, 3.55], "Zn99": [5.59, 6.46, 3.99], "Zn101": [10.85, 7.52, 2.79], "Zn104": [3.79, 5.45, 6.24], "C105": [3.35, 2.62, 3.49]}}, {"charge": "0", "unpaired_electrons": 0, "carriers": "on or beside the defect", "formation_energy_in_r2scan_ev": 3.55, "bonds_of_the_added_C": "O at 1.24, O at 1.29, Ga at 2.00 Å", "other_minima": [{"uncorrected_energy_over_this_in_hse06_ev": -0.09, "unpaired_electrons": 0, "carriers": "some spread over the cell"}, {"uncorrected_energy_over_this_in_hse06_ev": 0.3, "unpaired_electrons": 0}], "unpaired_electrons_tried_in_either_method": [0, 2], "starts": {"HSE06": 3, "r²SCAN": 24}, "largest_force_ev_per_angstrom": 0.023, "relaxed_positions_of_atoms_that_moved_over_0.15_angstrom": {"Ga1": [2.51, 2.05, 9.84], "Ga3": [8.16, 4.85, 3.78], "Ga5": [6.19, 9.85, 11.09], "Ga6": [4.09, 1.37, 1.15], "Ga7": [6.93, 2.12, 2.13], "Ga11": [3.11, 10.6, 5.1], "In16": [9.33, 5.85, 9.08], "In18": [4.73, 4.27, 8.66], "In19": [1.84, 4.57, 0.26], "In20": [3.73, 6.98, 1.18], "In23": [6.34, 4.73, 0.81], "O33": [7.89, 4.84, 7.94], "O34": [10.48, 5.4, 7.19], "O35": [3.71, 6.11, 4.46], "O36": [1.42, 3.46, 4.48], "O37": [2.34, 5.91, 7.38], "O39": [5.19, 2.72, 3.4], "O41": [3.28, 1.71, 3.85], "O42": [0.32, 4.73, 9.71], "O43": [0.9, 6.54, 4.29], "O45": [1.57, 10.29, 4.2], "O48": [5.74, 6.49, 2.03], "O51": [3.32, 0.85, 6.36], "O53": [4.46, 8.61, 8.01], "O54": [4.15, 3.58, 6.53], "O58": [6.32, 7.8, 5.36], "O59": [1.04, 2.98, 7.19], "O60": [4.69, 9.93, 4.46], "O61": [8.77, 6.25, 2.69], "O63": [2.72, 2.58, 0.56], "O65": [8.85, 6.91, 5.48], "O66": [8.24, 1.16, 1.04], "O68": [7.56, 3.87, 2.3], "O69": [3.0, 10.75, 0.79], "O71": [5.65, 10.87, 1.45], "O72": [9.51, 3.85, 4.34], "O74": [5.83, 2.61, 0.67], "O79": [2.78, 3.84, 9.18], "O80": [3.77, 0.95, 9.14], "O83": [2.96, 5.15, 1.88], "O84": [3.14, 8.69, 5.84], "O90": [2.47, 8.17, 2.37], "Zn91": [9.37, 9.23, 10.71], "Zn92": [2.53, 2.58, 5.92], "Zn94": [2.21, 5.02, 3.63], "Zn96": [2.55, 7.76, 4.26], "Zn99": [5.52, 6.46, 3.98], "Zn100": [10.39, 3.75, 6.03], "Zn101": [10.76, 7.46, 2.82], "Zn103": [3.37, 9.97, 9.98], "Zn104": [3.8, 5.48, 6.22], "C105": [4.19, 1.97, 3.05]}}, {"charge": "−1", "unpaired_electrons": 1, "carriers": "some spread over the cell", "bonds_of_the_added_C": "O at 1.24, O at 1.29, Ga at 2.00 Å", "atoms_with_most_spin": [{"atom": "In29", "spin": 0.03, "from_the_added_atom_angstrom": 5.3, "bonds": "O at 2.19, O at 2.20, O at 2.20, O at 2.21, O at 2.23, O at 2.26 Å"}], "other_minima": [{"uncorrected_energy_over_this_in_hse06_ev": 0.13, "unpaired_electrons": 1}], "unpaired_electrons_tried_in_either_method": [1], "starts": {"HSE06": 3, "r²SCAN": 25}, "largest_force_ev_per_angstrom": 0.024, "relaxed_positions_of_atoms_that_moved_over_0.15_angstrom": {"Ga1": [2.5, 2.06, 9.84], "Ga3": [8.16, 4.86, 3.79], "Ga5": [6.18, 9.86, 11.08], "Ga6": [4.1, 1.38, 1.15], "Ga7": [6.94, 2.13, 2.13], "Ga11": [3.11, 10.6, 5.11], "In16": [9.31, 5.88, 9.08], "In18": [4.73, 4.27, 8.66], "In19": [1.82, 4.58, 0.27], "In20": [3.72, 6.99, 1.19], "In21": [5.07, 1.15, 7.52], "In23": [6.33, 4.74, 0.81], "O33": [7.89, 4.83, 7.94], "O34": [10.48, 5.41, 7.19], "O35": [3.71, 6.12, 4.46], "O36": [1.43, 3.46, 4.49], "O37": [2.33, 5.92, 7.38], "O39": [5.19, 2.73, 3.4], "O41": [3.29, 1.71, 3.86], "O42": [0.3, 4.75, 9.71], "O43": [0.9, 6.54, 4.3], "O45": [1.56, 10.31, 4.2], "O48": [5.73, 6.5, 2.03], "O51": [3.32, 0.86, 6.36], "O53": [4.48, 8.61, 8.0], "O54": [4.15, 3.59, 6.54], "O55": [4.78, 8.64, 10.77], "O58": [6.32, 7.81, 5.36], "O59": [1.03, 2.98, 7.21], "O60": [4.69, 9.93, 4.46], "O61": [8.78, 6.26, 2.69], "O62": [7.55, 8.59, 0.37], "O63": [2.73, 2.59, 0.56], "O65": [8.85, 6.9, 5.48], "O66": [8.24, 1.18, 1.03], "O68": [7.57, 3.88, 2.3], "O69": [3.0, 10.76, 0.81], "O71": [5.66, 10.87, 1.45], "O72": [9.51, 3.86, 4.35], "O74": [5.82, 2.61, 0.68], "O79": [2.77, 3.85, 9.18], "O80": [3.77, 0.95, 9.15], "O83": [2.95, 5.16, 1.89], "O84": [3.13, 8.7, 5.85], "O90": [2.45, 8.18, 2.38], "Zn91": [9.37, 9.26, 10.72], "Zn92": [2.52, 2.58, 5.94], "Zn94": [2.2, 5.02, 3.64], "Zn96": [2.55, 7.76, 4.27], "Zn99": [5.52, 6.48, 3.98], "Zn100": [10.38, 3.75, 6.04], "Zn101": [10.78, 7.48, 2.82], "Zn103": [3.36, 9.98, 10.0], "Zn104": [3.79, 5.49, 6.23], "C105": [4.2, 1.98, 3.06]}}]}